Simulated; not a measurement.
{"formula": "Bi3TeSe2", "space_group": "P-3m1", "property": "Bader charges", "method": {"name": "r²SCAN+rVV10, with Bader's analysis of the density", "program": "our DFT code", "known_error": "In our tests on over 100 crystals, our DFT code's and VASP's mean charges of an element differed by 0.01 e in the median, and by about 0.3 e at most, in perchlorates, where our DFT code's match a calculation with all the electrons."}, "notes": ["Sites are numbered by element in the order of the structure's list, and are given only where an element's atoms differ by 0.05 e or more.", "A Bader charge is not an oxidation state: in a salt it's usually smaller, and in an alloy it also counts how the atoms share the space.", "Our own script averages the atoms' charges, and gives any maximum of the density on a bond between two like atoms of a non-metal or metalloid to those atoms.", "Electrons between the atoms, as in an electride, count as an atom's unless the density has a maximum there.", "The values leave out spin–orbit coupling.", "The remaining notes are on the crystal's structure and ground state.", "The ground state's two gaps alone don't show whether spin–orbit coupling has inverted the bands."], "caution": "The crystal's structure or ground state is in some doubt; see the notes after the results.", "values": {"mean_charges_e": {"Bi": 0.68, "Te": -0.68, "Se": -0.68}, "charges_of_unlike_sites_e": {"Bi1": 0.99, "Bi2": 0.96, "Bi3": 0.1, "Se1": -0.71, "Se2": -0.65}, "mean_basin_volumes_Å3": {"Bi": 28.9, "Te": 36.9, "Se": 32.9}}, "structure": {"cell": {"a": 4.292, "c": 23.739}, "sites": [["Bi", "2c", 0, 0, 0.1176], ["Bi", "2d", "1/3", "2/3", 0.2934], ["Bi", "2d", "1/3", "2/3", 0.536], ["Te", "2d", "1/3", "2/3", 0.7939], ["Se", "2c", 0, 0, 0.3565], ["Se", "2d", "1/3", "2/3", 0.056]], "relaxed_in": "r²SCAN+rVV10", "starting_structure": "a calculated one from the Open Quantum Materials Database"}, "ground_state": {"method": "r²SCAN+rVV10", "program": "our DFT code", "energy_above_hull_meV_per_atom": 34, "magnetic_order": "none"}, "notes_on_the_results": {"notes": ["The remaining notes are on the crystal's structure and ground state.", "Another structure of this formula, one from OQMD in space group P-3m1 too but with its atoms arranged differently, lies 31 meV per atom below the crystal.", "The ground state's bands, in r²SCAN+rVV10, touch or overlap only slightly, and that functional can close a real gap."]}, "run_times": {"this_property": ["Our DFT code, r²SCAN+rVV10 single point with Bader charges (12 atoms, 288 k-points): 28 s on 16 vCPUs (Intel Xeon)."]}}